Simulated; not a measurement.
{"material": "amorphous Hf₇₉Y₂₁ oxynitride with 44% N", "family": "amorphous high-κ oxides", "design": {"base": "Hf", "second": "Y", "second_percent": 21, "third": null, "third_percent": 0, "fourth": null, "fourth_percent": 0, "nitrogen": 44}, "nominal_atomic_percent": {"Hf": 30.94, "N": 26.77, "O": 34.07, "Y": 8.22}, "method": "One cell of this glass, which learned potentials quenched from the melt and DFT then relaxed. One cell's values scatter about the glass's. Springs kept the hot anions from pairing. So fast a quench leaves more disorder than a real glass has, and the composition may really crystallise or unmix. VASP then calculated the cells in r²SCAN+rVV10 at one k-point, without spin. A cell counts as relaxed if no force is over 0.15 eV/Å. A learned potential proposes how the ions follow a strain or a field, and directions in which it slides are pinned. That can leave one cell's modulus a fifth too high. The moduli are Voigt's averages, an upper bound. Neighbours are counted within 1.32 times the cation's usual distance to its three nearest anions, and their means are over the cations. The mean bond length averages each kind of bond's median. The formation energy is from the elements' crystals and molecules, whose runs had their own cutoff and k-meshes, with no correction. The electrons' responses are plain r²SCAN's. The spectrum is of independent electrons on a finer mesh, with the empty bands raised by HSE06's shift. Tauc's line is fitted where α is 30,000 to 200,000 per cm, and no gap is given where it ends well below the cells' lowest transitions. The index is at 633 nm, from ε∞ in a finite field, with that spectrum's dispersion.", "check_against_measurements": {"summary": "Against measurements on dense films and bulk glasses of oxides and oxynitrides, this method's mean error, and its root-mean-square error in a change, were: density 1% low and 5% (45 cases); Young's modulus 18% low and 21% (29 cases); index 1% high and 3% (34 cases); dielectric constant κ 3% low and 37% (76 cases); Tauc gap 13% low and 23% (31 cases, and 1 with no value). Over amorphous materials of all sorts, they were 1% high and 2% for 50 bond lengths, and 1% high and 13% for 53 coordination numbers. No formation energy or thermal conductivity was compared.", "properties": {"density": {"bar": "met", "least_change_taken_as_resolved": "12%"}, "Young's modulus": {"bar": "missed, with an error in a change of 21% (23% among films), against a bar of 11% and 64% for predicting no change", "least_change_taken_as_resolved": "26%"}, "refractive index": {"bar": "missed, with an error in a change of 4.1% among films, against a bar of 3.5% and 19% for predicting no change", "least_change_taken_as_resolved": "7%"}, "dielectric constant κ": {"bar": "missed, with an error in a change of 37% (45% among films), against a bar of 15% and 90% for predicting no change", "least_change_taken_as_resolved": "57%"}, "Tauc gap": {"bar": "missed, with an error in a change of 23%, against a bar of 9% and 39% for predicting no change", "least_change_taken_as_resolved": "26%"}, "mean bond length": {"bar": "missed, with an error in a change of 2.7% among films, against a bar of 2% and 22% for predicting no change", "least_change_taken_as_resolved": "4%"}, "mean coordination number": {"bar": "missed, with an error in a change of 13% (15% among films), against a bar of 10% and 69% for predicting no change", "least_change_taken_as_resolved": "17%"}}}, "atoms_in_the_cell": {"Hf": 30, "N": 26, "O": 33, "Y": 8}, "density_g_per_cm3": 8.946, "youngs_modulus_gpa": 165.867, "mean_coordination": 5.895, "mean_bond_length_angstrom": 2.166, "formation_energy_ev_per_atom": -2.821, "static_dielectric_constant": 25.934, "refractive_index": 2.409, "tauc_gap_ev": 3.163, "bulk_modulus_gpa": 148.596, "shear_modulus_gpa": 63.117, "electronic_dielectric_constant": 5.455, "hse06_gap_between_levels_at_gamma_ev": 3.176, "failures": [], "structure_from_the_learned_potential": {"cubic_cell_side_angstrom": 10.903, "positions_angstrom": {"Hf": [[1.488, 1.114, 9.357], [4.589, 1.242, 8.215], [7.794, 3.357, 4.667], [5.452, 10.055, 2.415], [2.85, 4.024, 9.162], [1.816, 5.581, 5.633], [7.888, 5.302, 1.826], [2.386, 4.527, 2.04], [4.042, 6.648, 7.499], [6.835, 4.191, 9.333], [5.055, 2.146, 3.401], [4.879, 9.572, 5.205], [10.046, 10.848, 10.829], [5.782, 9.2, 8.03], [1.859, 0.403, 2.019], [7.663, 2.0, 1.425], [10.394, 4.015, 10.604], [5.339, 3.873, 6.648], [2.623, 7.644, 2.717], [7.189, 9.812, 10.594], [2.102, 9.322, 7.436], [0.319, 6.702, 8.022], [8.34, 10.775, 4.521], [8.117, 8.199, 2.869], [8.512, 6.239, 6.343], [3.477, 9.589, 10.623], [4.388, 2.688, 0.528], [0.614, 9.684, 4.44], [9.666, 9.624, 7.893], [8.409, 6.946, 9.639]], "N": [[4.867, 5.042, 8.494], [3.467, 4.538, 0.223], [0.888, 3.128, 9.411], [3.443, 2.066, 9.795], [5.369, 7.825, 6.459], [10.464, 5.969, 9.839], [6.856, 5.001, 5.602], [5.14, 10.715, 6.838], [9.651, 9.492, 3.722], [1.068, 0.77, 4.021], [9.321, 6.845, 1.769], [6.229, 2.571, 8.046], [6.699, 9.581, 4.163], [8.424, 1.615, 3.398], [8.168, 0.761, 10.764], [10.495, 5.614, 6.221], [6.562, 6.753, 2.412], [9.239, 8.952, 10.415], [10.392, 0.485, 8.899], [7.218, 5.617, 10.82], [9.27, 7.614, 7.742], [3.322, 2.659, 2.387], [4.39, 0.368, 4.002], [1.56, 10.531, 10.813], [2.523, 0.367, 7.808], [1.78, 5.007, 7.653]], "O": [[1.384, 7.337, 4.382], [7.777, 5.585, 8.186], [5.784, 1.174, 1.775], [6.289, 3.01, 0.035], [2.921, 7.882, 0.629], [5.199, 10.586, 9.616], [3.675, 2.663, 6.873], [5.915, 2.532, 5.161], [6.598, 7.974, 9.583], [8.551, 7.125, 4.573], [7.602, 10.104, 8.465], [8.926, 3.513, 1.063], [0.6, 3.824, 1.416], [1.277, 4.389, 4.064], [3.695, 5.899, 2.929], [1.468, 9.364, 2.551], [1.212, 6.369, 1.906], [0.009, 1.135, 1.421], [2.703, 9.675, 5.487], [5.329, 8.925, 0.659], [4.344, 8.466, 3.415], [0.295, 9.508, 6.49], [3.798, 8.452, 8.709], [8.977, 2.761, 6.237], [0.845, 8.459, 8.898], [2.168, 7.317, 6.859], [9.168, 4.405, 3.575], [3.911, 5.413, 5.766], [8.951, 3.377, 9.126], [8.847, 10.846, 6.445], [3.699, 10.713, 1.382], [7.426, 9.786, 1.708], [6.613, 3.625, 2.734]], "Y": [[10.494, 6.144, 3.578], [8.203, 1.421, 8.125], [0.269, 7.674, 0.35], [5.272, 6.698, 0.529], [10.566, 3.639, 7.457], [5.513, 6.426, 4.35], [10.586, 2.578, 3.089], [2.788, 1.026, 5.504]]}}, "structure_relaxed_by_dft": {"cubic_cell_side_angstrom": 10.89, "positions_angstrom": {"Hf": [[1.473, 1.104, 9.363], [4.606, 1.233, 8.228], [7.743, 3.355, 4.663], [5.434, 10.02, 2.385], [2.86, 3.982, 9.105], [1.827, 5.581, 5.606], [7.868, 5.273, 1.838], [2.379, 4.517, 2.029], [4.034, 6.653, 7.5], [6.847, 4.175, 9.319], [5.004, 2.138, 3.382], [4.863, 9.574, 5.178], [10.058, 10.837, 10.86], [5.804, 9.181, 7.999], [1.915, 0.476, 2.064], [7.644, 1.982, 1.405], [10.383, 4.015, 10.601], [5.319, 3.905, 6.664], [2.609, 7.634, 2.709], [7.165, 9.803, 10.563], [2.117, 9.311, 7.417], [0.331, 6.718, 7.986], [8.336, 10.755, 4.516], [8.145, 8.187, 2.821], [8.505, 6.254, 6.328], [3.46, 9.581, 10.604], [4.39, 2.633, 0.528], [0.626, 9.699, 4.447], [9.681, 9.612, 7.912], [8.416, 6.924, 9.631]], "N": [[4.89, 5.062, 8.508], [3.497, 4.504, 0.218], [0.888, 3.13, 9.392], [3.432, 2.031, 9.802], [5.359, 7.824, 6.442], [10.49, 5.957, 9.801], [6.834, 5.005, 5.6], [5.116, 10.695, 6.843], [9.654, 9.49, 3.688], [1.063, 0.82, 4.071], [9.321, 6.806, 1.753], [6.226, 2.566, 8.027], [6.683, 9.573, 4.135], [8.381, 1.616, 3.405], [8.169, 0.74, 10.744], [10.487, 5.621, 6.177], [6.544, 6.755, 2.379], [9.242, 8.939, 10.401], [10.377, 0.487, 8.911], [7.231, 5.584, 10.801], [9.251, 7.607, 7.74], [3.238, 2.582, 2.355], [4.339, 0.362, 3.977], [1.543, 10.511, 10.836], [2.512, 0.381, 7.803], [1.773, 5.036, 7.644]], "O": [[1.389, 7.322, 4.377], [7.821, 5.536, 8.173], [5.773, 1.166, 1.791], [6.295, 2.975, 0.038], [2.871, 7.881, 0.615], [5.225, 10.568, 9.596], [3.617, 2.737, 6.999], [5.807, 2.575, 5.156], [6.61, 7.958, 9.578], [8.514, 7.109, 4.537], [7.615, 10.082, 8.443], [8.92, 3.484, 1.079], [0.581, 3.843, 1.422], [1.282, 4.365, 4.053], [3.679, 5.878, 2.946], [1.559, 9.407, 2.614], [1.214, 6.356, 1.903], [0.036, 1.15, 1.451], [2.693, 9.691, 5.488], [5.288, 8.9, 0.639], [4.332, 8.455, 3.415], [0.301, 9.456, 6.489], [3.802, 8.452, 8.696], [8.956, 2.771, 6.225], [0.829, 8.475, 8.878], [2.178, 7.319, 6.837], [9.121, 4.401, 3.581], [3.917, 5.405, 5.781], [8.947, 3.354, 9.138], [8.867, 10.824, 6.431], [3.721, 10.744, 1.333], [7.397, 9.747, 1.681], [6.579, 3.618, 2.738]], "Y": [[10.48, 6.119, 3.587], [8.215, 1.409, 8.114], [0.314, 7.666, 0.317], [5.264, 6.66, 0.475], [10.538, 3.647, 7.462], [5.511, 6.437, 4.321], [10.554, 2.582, 3.101], [2.788, 1.064, 5.551]]}}, "run_times": ["melt and quench on the learned potential PET-MAD-S 1.6 (with VASP's single points, to correct its pressure), 6 runs (97 atoms): 5,313 to 9,872 s each on 4 vCPUs (AMD EPYC).", "r²SCAN+rVV10 relaxation in VASP, 6 runs (97 atoms): 397 to 1,224 s each on 16 vCPUs (AMD EPYC).", "r²SCAN response to a field in VASP, 4 runs (97 atoms): 1,871 to 2,499 s each on 16 vCPUs (AMD EPYC).", "r²SCAN+rVV10 force constants in VASP, 4 runs (97 atoms): 658 to 1,042 s each on 16 vCPUs (AMD EPYC).", "r²SCAN+rVV10 elastic constants in VASP, 5 runs (97 atoms): 1,061 to 3,365 s each on 16 vCPUs (AMD EPYC).", "HSE06 levels in VASP, 4 runs (97 atoms): 184 to 623 s each on 16 vCPUs (AMD EPYC, Intel Xeon).", "r²SCAN optical spectrum in VASP, 4 runs (97 atoms): 558 to 817 s each on 16 vCPUs (AMD EPYC, Intel Xeon).", "r²SCAN+rVV10 elastic constants in VASP, with no result: 1,203 s on 16 vCPUs (AMD EPYC)."]}